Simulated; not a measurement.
{"formula": "Mg2CrRh5B2", "space_group": "P4/mbm", "property": "surface energy and work function", "of": {"face": "(0 0 1)", "termination": "half a plane of Mg2CrB2, with 5 Rh at 1.45 Å beneath it as cut"}, "method": {"name": "r²SCAN on a slab", "program": "dft", "known_error": "In our r²SCAN tests on four faces of Fe and Ni, work functions were 0.25 to 1.0 eV too low, and Fe's mean surface energy matched measurement; other magnets' are untested."}, "notes": ["The slab was started in the crystal's magnetic order, and no other was tried at the face.", "The surface stress is rough: in our test on one face of a metal, it went from 0.8 to 1.9 N/m with the mesh and the thickness.", "The moments are sizes, for each element's outermost atoms, however deep those lie. Each is within a sphere whose radius is about 0.4 of its atom's shortest bond, so a change in that bond at the face changes the value by that alone.", "The cut leaves half of one plane on each side, and a face that ends in a whole plane can have very different values.", "The cut breaks 22.6 Mg–Rh (2.76 to 2.92 Å), 13.6 Rh–B (2.13 to 2.20 Å), 11.3 Rh–Rh (2.90 Å), 9.1 Cr–Rh (2.59 Å), 4.5 Mg–B (2.87 Å), 4.5 Mg–Mg (2.90 Å) and 2.3 Cr–Cr (2.90 Å) bonds per nm², for the two new faces together.", "The slab is bare and stoichiometric. A learned potential (PET-OMat) chose its cut and starting positions, from which r²SCAN relaxed it. A reconstruction may have been missed, and no other thickness was tried.", "The remaining notes are on the crystal's structure and ground state.", "r²SCAN can give a metal moments that are too large, or that the real one lacks, and can choose the wrong order."], "structure": {"cell": {"a": 9.399, "c": 2.897}, "sites": [["Mg", "4g", 0.1769, 0.6769, 0], ["Cr", "2a", 0, 0, 0], ["Rh", "2c", 0, 0.5, 0.5], ["Rh", "8j", 0.0711, 0.2176, 0.5], ["B", "4g", 0.3756, 0.8756, 0]], "relaxed_in": "r²SCAN", "starting_structure": "a calculated one from the Materials Cloud three-dimensional crystals database, as copied in the data set Massive Atomic Diversity", "slab": {"atoms": 80, "thickness_A": 11.6, "surface_cell": {"a": 9.4, "b": 9.4, "gamma": 90.0}}}, "values": {"surface_energy_J_per_m2": 2.46, "work_function_eV": 3.8, "tensile_surface_stress_averaged_over_directions_N_per_m": 1.5, "outer_atoms_move_out_from_slab_middle_A": {"Mg": -0.11, "Cr": 0.08, "B": -0.3}, "moment_within_spheres_of_topmost_atoms_μB": {"Cr": 3.68}, "their_moment_within_spheres_in_the_crystal_μB": {"Cr": 2.85}}, "ground_state": {"method": "r²SCAN", "program": "dft", "energy_above_hull_meV_per_atom": 0, "magnetic_order": "antiferromagnetic"}, "notes_on_the_results": {"notes": ["Another cut of this face gives 2.39 J/m², as the mean of its two sides."]}, "run_times": {"this_property": ["The learned potential PET-OMat, first guess at the structure, which DFT may not use (40 atoms): 8 s on 4 vCPUs (Intel Xeon).", "The learned potential PET-OMat, screening and relaxations of candidate slabs, 3 runs (at most 96 atoms): from 67 s to 88 s (both of those: 1 face) on 16 vCPUs (AMD EPYC), summing to 3.9 min.", "r²SCAN relaxation in a fixed cell, 5 runs (80 atoms, spin-polarised, cell with vacuum): from 2.1 min (16 k-points, 6 steps) to 6.4 min (28 k-points, 5 steps) on 16 vCPUs (AMD EPYC), summing to 22 min.", "r²SCAN single point, 8 runs (spin-polarised): from 97 s (40 atoms, 432 k-points) to 7.9 min (80 atoms, 36 k-points, cell with vacuum) on 16 vCPUs (AMD EPYC), summing to 33 min.", "Together these used 16 vCPU-hours.", "These runs were for 5 cuts of its faces together."]}}